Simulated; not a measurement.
{"what": "Decomposition of Ru(Me-amd)2(CO)2 in the gas", "formula": "RuC10H18N4O2", "abbreviations": {"Me-amd": "N,N'-dimethylacetamidinate, C4H9N2"}, "about": "The first step by which one uncharged molecule falls into two, in the gas, which competes with atomic layer deposition. Routes of several steps, chains of radicals, reactions between molecules and those on surfaces weren't searched, and any of them can be far faster. The molecule is a precursor, a co-reactant or a possible by-product of a cycle that deposits a conductor, and may never have been made. Formulas show which atoms are joined, and no multiple bonds.", "method": {"program": "The DFT code, in Gaussian basis sets, with all electrons and scalar relativity (X2C), but for the values that are marked as in plane waves.", "search": "The learned potential OrbMol-v2 searched each species' shapes, conformers and spins. It also ranked the breaking of every bond outside a ring, and the usual eliminations, in which an atom or group moves through a ring of up to six to another that then leaves. It sought the saddles of up to six with low products. DFT followed the loss of each ligand from a metal, and what the potential found likeliest of the rest. Retro-ene steps, those that break two bonds of a ring, and most within one alkyl group weren't searched.", "structures": "The lowest few forms of each low spin, and the saddles, were relaxed in PBE0-D3(BJ), which also gave the harmonic vibrations. That used x2c-TZVPPall on C and H, and the energies' basis on other atoms.", "energies": "Single points on those structures, each with a search for lower electronic states, in x2c-TZVPPall (quadruple zeta from K on) with added diffuse functions, and with no counterpoise correction. Open shells are unrestricted, and so is a singlet where that lowers it. Each species has the spin that is lowest in ωB97M-V, which is the main method, and a saddle has the molecule's. ωB97M(2) is a double hybrid, which can fail badly for a partly filled d shell.", "CCSD(T)": "On restricted Hartree–Fock orbitals, in x2c-TZVPPall, plus MP2's change on going to x2c-QZVPPall with added diffuse functions. Hf to Hg instead have cc-pwCVTZ-PP and cc-pwCVQZ-PP, with core potentials. The valence is correlated, with any shells just under it. It isn't extrapolated to a complete basis.", "plane_waves": "Four functionals that are used on metals' surfaces are shown for comparison, and enter no rate. They are PAW single points on the same structures and spins, with 10 Å or more between periodic images, and cutoffs centred on 510 or 570 eV. RPBE has no dispersion, and optB88-vdW is close kin to rev-vdW-DF2, so their agreement shows little.", "thermal_terms": "An ideal gas of rigid rotors with unscaled harmonic vibrations, in one conformer. The entropy of modes under about 100 cm⁻¹ is damped by Grimme's formula. All the methods share these terms, and the spin–orbit shift.", "charges_and_bond_orders": "Intrinsic charges come from the DFT code's own form of intrinsic atomic orbitals, and bond orders are Wiberg–Mayer indices in similar orbitals.", "rates": "A channel with a saddle has transition-state theory's rate, with no tunnelling. One without is a rough ceiling, as no path was calculated: the equilibrium constant, times the rate at which its products would rejoin at every collision of hard spheres 5 Å across. That ceiling and kT/h cap every channel. A barrier to rejoining, a change of spin or the need to line up can make the real rate lower by powers of ten. Each is then slowed to 100 Pa of N2 by Lindemann and Hinshelwood's formula, with strong collisions and harmonic states. They're forward rates alone, and an error of 10 kJ/mol changes one 8-fold at 300 °C. The shared entropies' error can be tenfold too, and isn't in the spread."}, "check_against_measurements": "On 25 measured binding enthalpies of neutral ligands (mostly CO on transition metals, and amines and ethers on group 13), ωB97M-V is off by a mean of 13 kJ/mol (12%), and misses the marks that were set beforehand. A check on 9 measured activation energies (of β-hydride elimination from alkyls of B, Al and Ga, and of the decay of SiH4, Si2H6 and GeH4) missed its marks, as only 5 gave a saddle in PBE0. With ωB97M-V added for such saddles, 9 of the same cases give one, and ωB97M-V is off by a mean of 10 kJ/mol (6.3%), and most on Si2H6, whose saddle lies under its products. Its changes between like molecules are 83% off, and too few are clear for a verdict. On 30 measured transition metals' bond enthalpies (nearly all to F, Cl or methyl, and none of them to Zr or Hf), ωB97M-V is off by a mean of 18 kJ/mol (4.8%), and passes the marks that were set beforehand. Against 5 measured rates of silanes' and aluminium alkyls' eliminations at high pressure, the rates were off by a mean factor of 18.1 in ωB97M-V, 19.8 in PBE0-D3(BJ) and 86.0 in r²SCAN-D4. As free-energy barriers, in ωB97M-V, 8 differences between them of over 0.2 eV (0.68 on average) were 29% off, and 100% had the right sign. So ωB97M-V missed our pass mark (tenfold, with differences under 50% off and 85% right in sign). No transition metal's rate was checked, nor the slowing at low pressure.", "searched": {"starts_of_the_molecule": 50, "channels_ranked_by_the_learned_potential": 13, "saddles_sought": 3, "saddles_that_it_found": 2}, "doubts": ["Some of these results are doubtful; see the notes after them."], "channels": [{"reaction": "Ru(Me-amd)2(CO)2 → Ru(Me-amd)2(CO) + CO", "how": "a ligand leaves the metal", "products_less_the_molecule": {"enthalpy_at_298_K_kJ_per_mol": {"ωB97M-V": 163.2, "PBE0-D3(BJ)": 186.7, "r²SCAN-D4": 203.1, "ωB97M(2)": 181.4, "CCSD(T)": 173.2}, "agreement": "They agree on its sign, and span 40 kJ/mol, or 24% of ωB97M-V's.", "the_same_in_plane_waves": {"rev-vdW-DF2": 201.9, "r²SCAN+rVV10": 207.6, "optB88-vdW": 200.6, "RPBE": 153.1}, "spin–orbit_shift_within_those_kJ_per_mol (self-consistent two-component PBE0's)": -0.2, "PBE0-D3(BJ)_entropy_at_298_K_and_1_bar_J_per_mol_K": 164}, "ceiling_on_the_forward_rate_at_300_°C": {"log10_per_s_in_100_Pa_of_N2": {"ωB97M-V": 3.6, "PBE0-D3(BJ)": 1.5, "r²SCAN-D4": 0.0, "ωB97M(2)": 1.9, "CCSD(T)": 2.7}, "in_ωB97M-V": {"at_high_pressure": {"log10_per_s": 3.6, "Arrhenius_energy_kJ_per_mol": 161, "log10_of_the_prefactor_per_s": 18.2}, "log10_of_the_share_of_10_Pa_of_this_reactant_that_this_step_alone_would_split_at_equilibrium": -1.1}}}, {"reaction": "Ru(Me-amd)2(CO)2 → RuH(Me-amd)(CO)2 + CH3NC(CH3)NCH2", "how": "H moves from C to Ru, in a form in which a ligand has partly or wholly let go of the metal", "products_less_the_molecule": {"enthalpy_at_298_K_kJ_per_mol": {"ωB97M-V": 190.7, "PBE0-D3(BJ)": 201.2, "r²SCAN-D4": 199.9, "ωB97M(2)": 205.5, "CCSD(T)": 190.6}, "agreement": "They agree on its sign, and span 15 kJ/mol, or 8% of ωB97M-V's.", "the_same_in_plane_waves": {"rev-vdW-DF2": 196.3, "r²SCAN+rVV10": 205.7, "optB88-vdW": 197.7, "RPBE": 120.4}, "PBE0-D3(BJ)_entropy_at_298_K_and_1_bar_J_per_mol_K": 199}, "saddle": {"notes": "It's the lowest of 24 tries with the learned potential, refined in PBE0-D3(BJ). Only the potential's own saddle, which lies close by, was followed downhill to both sides. At the saddle these bonds of the molecule are already open: Ru–N (3.23 Å). So it may join an isomer of the molecule to a complex of the products. The opening's own barrier wasn't calculated, which makes the rate a ceiling for this route, and another molecule's saddle may be of another kind. In ωB97M-V's enthalpy it lies below the separate products.", "over_the_molecule": {"enthalpy_at_298_K_kJ_per_mol": {"ωB97M-V": 126.8, "PBE0-D3(BJ)": 126.4, "r²SCAN-D4": 113.9, "ωB97M(2)": 124.9, "CCSD(T)": 122.2}, "agreement": "They agree on its sign, and span 13 kJ/mol, or 10% of ωB97M-V's.", "the_same_in_plane_waves": {"rev-vdW-DF2": 113.4, "r²SCAN+rVV10": 114.7, "optB88-vdW": 111.7, "RPBE": 115.5}, "PBE0-D3(BJ)_entropy_at_298_K_and_1_bar_J_per_mol_K": -16}, "in_PBE0-D3(BJ)": {"imaginary_wavenumber_cm⁻¹": 322, "breaking": [{"bond": "C–H", "length_Å": 1.645, "PBE0_order": 0.28}, {"bond": "Ru–N", "length_Å": 2.184, "PBE0_order": 0.33}], "forming": [{"bond": "Ru–H", "length_Å": 1.654, "PBE0_order": 0.46}], "atoms_Å": "Ru 0.000 0.000 0.000; C -1.308 2.449 1.810; H -0.462 3.143 1.872; H -1.947 2.793 0.991; H -1.875 2.533 2.741; N -0.859 1.115 1.570; C -1.063 0.074 2.350; C -1.746 0.130 3.680; H -1.261 0.859 4.332; H -1.725 -0.840 4.171; H -2.788 0.435 3.564; N -0.595 -1.026 1.790; C -0.610 -2.325 2.388; H -1.625 -2.695 2.587; H -0.140 -3.033 1.706; H -0.048 -2.368 3.329; C -2.756 -1.499 -0.258; H -3.214 -1.378 0.729; H -3.533 -1.792 -0.966; H -2.040 -2.314 -0.183; N -2.060 -0.294 -0.664; C -2.727 0.633 -1.285; C -4.200 0.549 -1.539; H -4.562 1.521 -1.861; H -4.405 -0.177 -2.331; H -4.748 0.230 -0.652; N -2.121 1.776 -1.663; C -0.926 1.682 -2.172; H -0.649 0.837 -2.803; H -0.370 2.602 -2.341; H 0.225 1.225 -1.088; C 1.719 0.354 0.580; O 2.785 0.589 0.918; C 0.650 -1.226 -1.242; O 1.043 -1.983 -2.007"}}, "ceiling_on_the_forward_rate_at_300_°C": {"log10_per_s_in_100_Pa_of_N2": {"ωB97M-V": 0.9, "PBE0-D3(BJ)": 1.0, "r²SCAN-D4": 2.1, "ωB97M(2)": 1.1, "CCSD(T)": 1.3}, "in_ωB97M-V": {"at_high_pressure": {"log10_per_s": 0.9, "Arrhenius_energy_kJ_per_mol": 135, "log10_of_the_prefactor_per_s": 13.2}, "log10_of_the_share_of_10_Pa_of_this_reactant_that_this_step_alone_would_split_at_equilibrium": -1.3}}}, {"reaction": "Ru(Me-amd)2(CO)2 → Ru(Me-amd)(CO)2 + Me-amd", "how": "a ligand leaves the metal", "products_less_the_molecule": {"enthalpy_at_298_K_kJ_per_mol": {"ωB97M-V": 296.8, "PBE0-D3(BJ)": 287.0, "r²SCAN-D4": 289.6, "ωB97M(2)": 330.5, "CCSD(T)": 317.9}, "agreement": "They agree on its sign, and span 43 kJ/mol, or 15% of ωB97M-V's.", "the_same_in_plane_waves": {"rev-vdW-DF2": 313.2, "r²SCAN+rVV10": 295.1, "optB88-vdW": 310.6, "RPBE": 221.8}, "spin–orbit_shift_within_those_kJ_per_mol (self-consistent two-component PBE0's)": -0.5, "PBE0-D3(BJ)_entropy_at_298_K_and_1_bar_J_per_mol_K": 209}, "ceiling_on_the_forward_rate_at_300_°C": {"log10_per_s_in_100_Pa_of_N2": {"ωB97M-V": -6.1, "PBE0-D3(BJ)": -5.2, "r²SCAN-D4": -5.5, "ωB97M(2)": -9.2, "CCSD(T)": -8.1}, "in_ωB97M-V": {"at_high_pressure": {"log10_per_s": -6.1, "Arrhenius_energy_kJ_per_mol": 300, "log10_of_the_prefactor_per_s": 21.2}, "log10_of_the_share_of_10_Pa_of_this_reactant_that_this_step_alone_would_split_at_equilibrium": -5.9}}}, {"reaction": "Ru(Me-amd)2(CO)2 → Ru(Me-amd)(CH3)(CO)2 + CH3NCNCH3", "how": "an elimination", "products_less_the_molecule": {"enthalpy_at_298_K_kJ_per_mol": {"ωB97M-V": 210.5, "PBE0-D3(BJ)": 207.6, "r²SCAN-D4": 197.9, "ωB97M(2)": 216.2, "CCSD(T)": 210.2}, "agreement": "They agree on its sign, and span 18 kJ/mol, or 9% of ωB97M-V's.", "the_same_in_plane_waves": {"rev-vdW-DF2": 196.3, "r²SCAN+rVV10": 204.5, "optB88-vdW": 193.8, "RPBE": 116.8}, "PBE0-D3(BJ)_entropy_at_298_K_and_1_bar_J_per_mol_K": 209}, "saddle": "In 24 tries the learned potential found no saddle that joins these, which doesn't show that there is none. It has no rate."}], "these_channels_together": {"conditions": "10 Pa of the vapour in 100 Pa of N2. In ωB97M-V at 300 °C the fastest is Ru(Me-amd)2(CO)2 → Ru(Me-amd)2(CO) + CO, which has only a ceiling. It's for single molecules, with no oligomer counted.", "fastest_of_them_at_300_°C": {"ωB97M-V": "Ru(Me-amd)2(CO)2 → Ru(Me-amd)2(CO) + CO", "PBE0-D3(BJ)": "Ru(Me-amd)2(CO)2 → Ru(Me-amd)2(CO) + CO", "r²SCAN-D4": "Ru(Me-amd)2(CO)2 → RuH(Me-amd)(CO)2 + CH3NC(CH3)NCH2", "ωB97M(2)": "Ru(Me-amd)2(CO)2 → Ru(Me-amd)2(CO) + CO", "CCSD(T)": "Ru(Me-amd)2(CO)2 → Ru(Me-amd)2(CO) + CO"}, "log10_of_the_ceiling_on_the_forward_rate_per_s": {"100 °C": {"ωB97M-V": -4.3, "PBE0-D3(BJ)": -7.4, "r²SCAN-D4": -7.7, "ωB97M(2)": -6.8, "CCSD(T)": -5.6}, "200 °C": {"ωB97M-V": 0.5, "PBE0-D3(BJ)": -1.7, "r²SCAN-D4": -1.7, "ωB97M(2)": -1.5, "CCSD(T)": -0.5}, "300 °C": {"ωB97M-V": 3.6, "PBE0-D3(BJ)": 1.6, "r²SCAN-D4": 2.1, "ωB97M(2)": 2.0, "CCSD(T)": 2.7}, "400 °C": {"ωB97M-V": 5.7, "PBE0-D3(BJ)": 4.0, "r²SCAN-D4": 3.8, "ωB97M(2)": 4.4, "CCSD(T)": 5.0}}, "spread_across_methods_in_powers_of_ten": {"100 °C": 3.4, "200 °C": 2.2, "300 °C": 2.0, "400 °C": 1.9}, "°C_at_which_the_ceiling_on_the_forward_rate_reaches_0.01_per_s": {"ωB97M-V": 140, "PBE0-D3(BJ)": 195, "r²SCAN-D4": 195, "ωB97M(2)": 190, "CCSD(T)": 165}, "°C_at_which_Ru(Me-amd)2(CO)2 → Ru(Me-amd)2(CO) + CO_alone_would_split_1%_of_10_Pa_of_its_reactant_at_equilibrium": {"ωB97M-V": 240, "PBE0-D3(BJ)": 315, "r²SCAN-D4": 365, "ωB97M(2)": 295, "CCSD(T)": 270}}, "species": [{"species": "Ru(Me-amd)2(CO)2", "spin_in_ωB97M-V": "singlet", "spins_relaxed_in_DFT": ["singlet"], "in_PBE0-D3(BJ)": {"ligands": [{"ligand": "Me-amd", "count": 2, "distances_Å": {"Ru–N": [2.08, 2.122]}, "summed_bond_order": 0.82, "intrinsic_charge_e": -0.33}, {"ligand": "CO", "count": 2, "distances_Å": {"Ru–C": [1.858]}, "summed_bond_order": 1.08, "intrinsic_charge_e": -0.08}], "centre's_charge_e": {"intrinsic": 0.82, "Bader": 1.23}, "dipole_moment_D": 4.41, "highest_filled_level_eV": -5.48, "orbital_gap_eV": 5.08, "zero_point_energy_kJ_per_mol": 737.0, "entropy_at_298_K_J_per_mol_K": 647, "atoms_Å": "Ru 0.000 0.000 0.000; C -1.484 2.383 1.759; H -0.967 3.213 1.273; H -2.480 2.310 1.299; H -1.628 2.654 2.810; N -0.725 1.185 1.604; C -0.765 0.153 2.431; C -1.396 0.187 3.785; H -1.107 1.093 4.316; H -1.108 -0.671 4.387; H -2.485 0.189 3.694; N -0.198 -0.895 1.868; C 0.002 -2.193 2.422; H -0.581 -2.946 1.880; H 1.054 -2.485 2.346; H -0.283 -2.249 3.476; C -3.261 -0.570 0.003; H -3.493 -0.041 0.938; H -4.117 -0.438 -0.668; H -3.193 -1.633 0.244; N -2.037 -0.127 -0.581; C -1.922 0.878 -1.432; C -3.074 1.536 -2.119; H -3.592 2.208 -1.432; H -2.751 2.117 -2.980; H -3.792 0.789 -2.459; N -0.655 1.220 -1.552; C -0.095 2.244 -2.372; H -0.824 2.675 -3.063; H 0.308 3.062 -1.763; H 0.733 1.847 -2.966; C 1.769 0.505 0.258; O 2.852 0.851 0.390; C 0.538 -1.387 -1.112; O 0.860 -2.270 -1.765"}}, {"species": "Ru(Me-amd)2(CO)", "spin_in_ωB97M-V": "singlet", "spins_relaxed_in_DFT": ["singlet", "triplet"], "in_PBE0-D3(BJ)": {"ligands": [{"ligand": "Me-amd", "count": 2, "distances_Å": {"Ru–N": [2.077, 2.086]}, "summed_bond_order": 0.88, "intrinsic_charge_e": -0.34}, {"ligand": "CO", "count": 1, "distances_Å": {"Ru–C": [1.748]}, "summed_bond_order": 1.59, "intrinsic_charge_e": -0.08}], "centre's_charge_e": {"intrinsic": 0.76, "Bader": 1.13}, "atoms_Å": "Ru 0.000 0.000 0.000; C -2.235 -1.511 1.895; H -2.662 -1.372 2.893; H -3.069 -1.603 1.188; H -1.706 -2.467 1.892; N -1.351 -0.454 1.522; C -1.309 0.756 2.046; C -2.107 1.218 3.221; H -1.601 2.026 3.746; H -3.080 1.589 2.891; H -2.280 0.404 3.923; N -0.461 1.503 1.357; C -0.281 2.914 1.488; H -0.508 3.277 2.495; H -0.910 3.473 0.783; H 0.757 3.178 1.272; C 2.473 1.426 -1.634; H 1.996 1.864 -2.521; H 2.551 2.218 -0.886; H 3.493 1.137 -1.913; N 1.723 0.333 -1.102; C 1.834 -0.929 -1.498; C 2.926 -1.437 -2.382; H 2.969 -2.523 -2.391; H 3.891 -1.054 -2.051; H 2.768 -1.091 -3.407; N 0.835 -1.631 -1.004; C 0.572 -3.021 -1.181; H -0.408 -3.167 -1.648; H 1.315 -3.517 -1.813; H 0.551 -3.546 -0.220; C -1.191 0.382 -1.222; O -1.978 0.642 -2.033"}}, {"species": "CO", "spin_in_ωB97M-V": "singlet", "in_PBE0-D3(BJ)": {"bond_lengths_Å": {"C–O": [1.12]}, "atoms_Å": "C 0.000 0.000 0.000; O -1.112 0.001 -0.160"}}, {"species": "Ru(Me-amd)(CO)2", "spin_in_ωB97M-V": "doublet", "spins_relaxed_in_DFT": ["doublet"], "in_PBE0-D3(BJ)": {"ligands": [{"ligand": "Me-amd", "count": 1, "distances_Å": {"Ru–N": [2.102, 2.104]}, "summed_bond_order": 0.78, "intrinsic_charge_e": -0.39}, {"ligand": "CO", "count": 2, "distances_Å": {"Ru–C": [1.866]}, "summed_bond_order": 1.11, "intrinsic_charge_e": -0.11}], "centre's_charge_e": {"intrinsic": 0.61, "Bader": 0.93}, "atoms_Å": "Ru 0.000 0.000 0.000; C -2.320 0.078 -2.405; H -2.985 0.889 -2.721; H -2.011 -0.475 -3.300; H -2.913 -0.602 -1.794; N -1.205 0.546 -1.636; C -0.455 1.591 -1.944; C -0.732 2.563 -3.042; H 0.150 2.680 -3.673; H -0.966 3.546 -2.625; H -1.564 2.241 -3.662; N 0.589 1.671 -1.131; C 1.466 2.801 -1.070; H 1.671 3.223 -2.059; H 1.067 3.607 -0.440; H 2.421 2.497 -0.640; C -0.741 -1.600 0.611; O -1.191 -2.594 0.958; C 1.188 -0.028 1.438; O 1.905 -0.015 2.331"}}, {"species": "Me-amd", "spin_in_ωB97M-V": "doublet", "in_PBE0-D3(BJ)": {"bond_lengths_Å": {"C–H": [1.09, 1.1], "C–N": [1.32, 1.33, 1.43], "C–C": [1.5]}, "atoms_Å": "C 0.000 0.000 0.000; H -0.305 0.853 -0.605; H 0.643 0.364 0.812; H -0.892 -0.425 0.479; N 0.674 -0.959 -0.820; C 1.104 -2.068 -0.248; C 0.920 -2.362 1.213; H -0.140 -2.379 1.479; H 1.360 -3.327 1.449; H 1.391 -1.594 1.831; N 1.739 -3.004 -0.951; C 1.951 -2.793 -2.351; H 1.500 -3.632 -2.890; H 1.565 -1.849 -2.737; H 3.027 -2.865 -2.543"}}, {"species": "RuH(Me-amd)(CO)2", "spin_in_ωB97M-V": "singlet", "spins_relaxed_in_DFT": ["singlet"], "in_PBE0-D3(BJ)": {"ligands": [{"ligand": "Me-amd", "count": 1, "distances_Å": {"Ru–N": [2.122, 2.124]}, "summed_bond_order": 0.74, "intrinsic_charge_e": -0.38}, {"ligand": "CO", "count": 2, "distances_Å": {"Ru–C": [1.857]}, "summed_bond_order": 1.1, "intrinsic_charge_e": -0.08}, {"ligand": "H", "count": 1, "distances_Å": {"Ru–H": [1.54]}, "summed_bond_order": 0.9, "intrinsic_charge_e": 0.0}], "centre's_charge_e": {"intrinsic": 0.55, "Bader": 0.91}, "atoms_Å": "Ru 0.000 0.000 0.000; C 0.696 -3.257 0.232; H 0.382 -3.694 -0.725; H 1.540 -3.846 0.607; H -0.127 -3.389 0.934; N 1.009 -1.862 0.129; C 2.106 -1.394 -0.451; C 3.224 -2.244 -0.949; H 4.154 -1.683 -1.006; H 2.987 -2.608 -1.952; H 3.369 -3.113 -0.309; N 2.047 -0.075 -0.563; C 3.002 0.713 -1.285; H 2.853 1.765 -1.044; H 4.035 0.464 -1.018; H 2.902 0.610 -2.373; C -0.470 1.781 -0.236; O -0.749 2.875 -0.421; C -1.716 -0.378 0.598; O -2.777 -0.640 0.939; H -0.605 -0.194 -1.403"}}, {"species": "CH3NC(CH3)NCH2", "spin_in_ωB97M-V": "singlet", "in_PBE0-D3(BJ)": {"bond_lengths_Å": {"C–H": [1.09, 1.1], "C–N": [1.26, 1.41, 1.45], "C–C": [1.49]}, "atoms_Å": "C 0.000 0.000 0.000; H 0.338 0.836 0.622; H -0.428 0.242 -0.972; N 0.085 -1.205 0.350; C 0.632 -1.557 1.596; C -0.352 -1.574 2.720; H 0.131 -1.961 3.614; H -0.730 -0.567 2.913; H -1.211 -2.197 2.462; N 1.830 -1.924 1.765; C 2.731 -1.918 0.635; H 2.240 -2.145 -0.317; H 3.212 -0.939 0.535; H 3.522 -2.647 0.812"}}, {"species": "Ru(Me-amd)(CH3)(CO)2", "spin_in_ωB97M-V": "singlet", "spins_relaxed_in_DFT": ["singlet"], "in_PBE0-D3(BJ)": {"ligands": [{"ligand": "CH3", "count": 1, "distances_Å": {"Ru–C": [2.069]}, "summed_bond_order": 0.94, "intrinsic_charge_e": -0.12}, {"ligand": "Me-amd", "count": 1, "distances_Å": {"Ru–N": [2.129, 2.133]}, "summed_bond_order": 0.72, "intrinsic_charge_e": -0.39}, {"ligand": "CO", "count": 2, "distances_Å": {"Ru–C": [1.854]}, "summed_bond_order": 1.1, "intrinsic_charge_e": -0.08}], "centre's_charge_e": {"intrinsic": 0.67, "Bader": 0.98}, "atoms_Å": "Ru 0.000 0.000 0.000; C -1.180 -1.435 -0.910; H -1.995 -1.660 -0.220; H -1.593 -1.135 -1.871; H -0.555 -2.320 -1.045; C 2.292 -2.367 0.597; H 2.863 -2.701 1.469; H 2.992 -1.870 -0.074; H 1.922 -3.261 0.079; N 1.242 -1.455 0.943; C 0.434 -1.588 1.984; C 0.534 -2.650 3.026; H 0.381 -2.230 4.020; H 1.498 -3.152 2.998; H -0.246 -3.399 2.863; N -0.513 -0.659 1.958; C -1.645 -0.650 2.835; H -2.060 0.357 2.884; H -2.448 -1.317 2.494; H -1.385 -0.946 3.857; C 0.814 0.315 -1.636; O 1.312 0.474 -2.654; C -1.288 1.265 -0.417; O -2.108 2.023 -0.672"}}, {"species": "CH3NCNCH3", "spin_in_ωB97M-V": "singlet", "in_PBE0-D3(BJ)": {"bond_lengths_Å": {"C–H": [1.09], "C–N": [1.21, 1.44]}, "atoms_Å": "C 0.000 0.000 0.000; H 0.836 -0.101 0.694; H -0.119 1.063 -0.217; H -0.908 -0.365 0.488; N 0.309 -0.707 -1.219; C -0.330 -1.608 -1.723; N -0.828 -2.584 -2.246; C -1.833 -2.596 -3.281; H -2.715 -3.130 -2.923; H -1.450 -3.139 -4.146; H -2.132 -1.594 -3.599"}}], "relaxed_again_in_plane_waves": {"method": "From the same search, relaxed in rev-vdW-DF2 with the spin held, and with vibrations by finite differences. Its entropy is harmonic, at 1 bar, with softer modes raised to 50 cm⁻¹.", "species": [{"species": "Ru(Me-amd)2(CO)2", "in_rev-vdW-DF2": {"spin": "singlet", "entropy_at_298_K_J_per_mol_K": 696, "wavenumbers_cm⁻¹_(imaginary_as_negative)": "-24 17 48 50 60 62 66 72 72 74 78 82 84 122 126 144 169 200 216 221 258 261 270 322 334 371 381 483 504 515 532 547 553 555 558 583 588 611 627 781 785 930 933 1006 1006 1068 1070 1083 1088 1093 1100 1113 1115 1138 1140 1211 1215 1346 1347 1383 1388 1398 1401 1419 1420 1423 1424 1426 1431 1435 1439 1446 1450 1453 1454 1512 1518 1553 1557 1935 1998 2858 2860 2886 2892 2938 2940 2947 2948 2951 2955 2982 2982 2984 2985 3008 3014 3046 3054"}}]}, "notes_on_the_results": {"doubts": ["The DFT code warned of Me-amd in CCSD(T) (reference not lowest), so that method's value is less sure."]}, "run_times": ["search over shapes, conformers and spins, with the learned potential OrbMol-v2, 2 runs (33 to 35 atoms): 266 to 434 s each on 16 vCPUs (AMD EPYC).", "rev-vdW-DF2 relaxations and vibrations in plane waves, in the DFT code (35 atoms): 3,022 s on 16 vCPUs (AMD EPYC).", "single points in four functionals in plane waves, in the DFT code, 7 runs (20 to 35 atoms): 111 to 146 s each on 16 vCPUs (AMD EPYC).", "PBE0-D3(BJ) relaxations and vibrations, in the DFT code, 3 runs (24 to 35 atoms): 391 to 1,177 s each on 16 vCPUs (AMD EPYC).", "single points in four functionals, with PBE0's charges and bond orders, in the DFT code, 4 runs (24 to 35 atoms): 251 to 457 s each on 16 vCPUs (AMD EPYC).", "survey of the ways to fall apart, with the learned potential OrbMol-v2 (35 atoms): 97 s on 16 vCPUs (Intel Xeon).", "PBE0 single points without and with spin–orbit coupling, in the DFT code, 3 runs (33 to 35 atoms): 19 to 30 s each on 16 vCPUs (AMD EPYC).", "CCSD(T) in a triple-zeta basis, and MP2 in a quadruple-zeta one, in the DFT code, 6 runs (20 to 35 atoms): 34 to 139 s each on one H200.", "search over shapes, conformers and spins, with the learned potential OrbMol-v2, 7 runs (2 to 24 atoms): 9 to 222 s each on 4 vCPUs (AMD EPYC, Intel Xeon).", "PBE0-D3(BJ) relaxations and vibrations, in the DFT code, 4 runs (2 to 15 atoms): 9 to 70 s each on 4 vCPUs (AMD EPYC).", "single points in four functionals, with PBE0's charges and bond orders, in the DFT code, 4 runs (2 to 15 atoms): 7 to 64 s each on 4 vCPUs (AMD EPYC).", "PBE0 single points without and with spin–orbit coupling, in the DFT code, 4 runs (2 to 15 atoms): 4 to 129 s each on 4 vCPUs (AMD EPYC).", "CCSD(T) in a triple-zeta basis, and MP2 in a quadruple-zeta one, in the DFT code (2 atoms): 4 s on 4 vCPUs (AMD EPYC).", "single points in four functionals in plane waves, in the DFT code, 4 runs (2 to 15 atoms): 57 to 137 s each on 8 vCPUs (AMD EPYC).", "PBE0-D3(BJ) relaxations and vibrations, in the DFT code, 2 runs (20 to 21 atoms): 373 to 640 s each on 8 vCPUs (AMD EPYC).", "single points in four functionals, with PBE0's charges and bond orders, in the DFT code, 2 runs (20 to 21 atoms): 194 to 302 s each on 8 vCPUs (AMD EPYC).", "PBE0 single points without and with spin–orbit coupling, in the DFT code, 3 runs (20 to 24 atoms): 22 to 138 s each on 8 vCPUs (AMD EPYC).", "single points in four functionals in plane waves, in the DFT code, in which at least one calculation stopped for want of memory, 2 runs (20 to 21 atoms): 90 to 102 s each on 8 vCPUs (AMD EPYC).", "CCSD(T) in a triple-zeta basis, and MP2 in a quadruple-zeta one, in the DFT code, 3 runs (14 to 15 atoms): 31 to 673 s each on 16 vCPUs (AMD EPYC, Intel Xeon).", "search for a saddle point, with the learned potential OrbMol-v2, 3 runs (35 atoms): 451 to 722 s each on 16 vCPUs (AMD EPYC, Intel Xeon).", "PBE0-D3(BJ) saddle search and vibrations, in the DFT code (35 atoms): 439 s on 16 vCPUs (AMD EPYC).", "CCSD(T) in a triple-zeta basis, and MP2 in a quadruple-zeta one, in the DFT code (11 atoms): 32 s on 8 vCPUs (AMD EPYC)."]}